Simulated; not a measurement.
{"formula": "K2TlPu3O12", "space_group": "R-3m", "property": "magnetic ground state among collinear orders", "method": {"name": "r²SCAN+U (U = 1 eV on Pu)", "program": "dft", "known_error": "Our tests don't give its error for the magnetic order of a compound of Np or Pu, and it can choose the wrong order, or give one to a crystal that really has none."}, "notes": ["The moments are spins alone, and a site's is that within a sphere whose radius is about 0.4 of its atom's shortest bond.", "A label such as O1 counts that element's sites, in the structure's order.", "The values with spin–orbit coupling rest on a further run, with no atom moved and the spins started along c. All the others leave it out. A small change in an actinide's spin doesn't show that the coupling matters little.", "The moments on plutonium are the spins alone, without the orbital moment, which opposes the spin and is usually as large or larger. The real moments on plutonium, and their order, may be quite different, or they may vanish.", "With spin–orbit coupling a gap in r²SCAN+U is usually too narrow, so it needn't be nearer the real one than the gap without."], "caution": "Some of these results are doubtful; see the notes after them.", "values": {"magnetic_order": "ferrimagnetic", "kind_of_order_is_decided_in_this_method": false, "net_moment_μB_per_formula_unit": 1.0, "magnetisation_T": 0.037, "site_moments_μB": {"Pu": [1.04, -1.05], "O1": [-0.01, -0.1], "O2": [0.05, -0.05]}, "with_spin_orbit": {"sizes_of_spin_moments_μB": {"Pu": 1.0}, "net_spin_moment_μB_per_formula_unit": 0.97}, "without_it_on_the_same_k_points": {"sizes_of_spin_moments_μB": {"Pu": 1.04}, "net_spin_moment_μB_per_formula_unit": 1.0}, "list_of_orders": [{"order": "spins opposed in 2/3 of the Pu–Pu pairs at 3.95 Å, 1/3 at 6.22 Å and 2/3 at 6.83 Å", "energy_meV_per_magnetic_atom": -5.5}, {"order": "the ground state's order (spins opposed in 2/3 of the Pu–Pu pairs at 3.95 Å, 2/3 at 6.22 Å and 2/3 at 6.83 Å)", "energy_meV_per_magnetic_atom": -5.5}, {"order": "spins opposed in 2/3 of the Pu–Pu pairs at 3.95 Å, 1/3 at 6.22 Å and 1/3 at 6.83 Å", "energy_meV_per_magnetic_atom": -5.2}, {"order": "spins opposed in none of the Pu–Pu pairs at 3.95 Å, all at 6.22 Å and none at 6.83 Å", "energy_meV_per_magnetic_atom": -0.1}, {"order": "parallel spins", "energy_meV_per_magnetic_atom": 0}]}, "structure": {"cell": {"a": 7.891, "c": 17.361}, "sites": [["K", "6c", 0, 0, 0.3895], ["Tl", "3a", 0, 0, 0], ["Pu", "9d", 0.5, 0, 0.5], ["O", "18h", 0.13, 0.87, 0.1413], ["O", "18h", 0.1304, 0.8696, 0.7344]], "relaxed_in": "r²SCAN+U (U = 1 eV on Pu)", "starting_structure": "a calculated one from the Alexandria database"}, "ground_state": {"method": "r²SCAN+U", "program": "dft", "energy_above_hull_meV_per_atom": 144}, "notes_on_the_results": {"notes": ["By their coarse meshes of k-points, the list's energies can be several meV off.", "The magnetic order is undecided, since the lowest states are too close to rank with confidence. One of them has opposed spins and no net moment, and the values are for another. Spins are opposed in 2/3 of the Pu–Pu pairs at 3.95 Å.", "This is the lowest state found from six collinear starts. The list's distances and energies, per Pu, are from rougher runs with fewer k-points, on the structure relaxed from parallel spins. With the full k-points, and relaxed only where that promised a gain, this state lies 5.5 meV per Pu below parallel spins. Relaxing this order promised next to no gain, so its structure is the one to which the parallel start relaxed. The list leaves out the state without moments, which lies at +921.", "The electrons with a U may settle in several states, and this is the lowest that a search found in this cell."]}}